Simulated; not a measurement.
{"formula": "Sr3Ni4Ge4", "space_group": "I-43m", "property": "magnetic moments under pressure", "method": {"name": "r²SCAN, from cells of slightly less and more volume with the shape and atoms relaxed, at 0 K", "program": "dft", "known_error": "In our tests of r²SCAN on three strongly magnetic metals, the net moment's fall with pressure was within 12% of the measured one in two of them, but three times too small in YFe₂, and in 29 crystals whose d ln m/d ln V was 1 or more, another meta-GGA found no magnetic order in half, and typically differed by a factor of two in the rest."}, "caution": "The crystal's structure or ground state is in some doubt; see the notes after the results.", "values": {"log_moment_slope_with_log_volume": 0.69, "hydrostatic_bulk_modulus_GPa": 83.1}, "structure": {"cell": {"a": 7.488}, "sites": [["Sr", "6b", 0, 0.5, 0.5], ["Ni", "8c", 0.1274, 0.1274, 0.1274], ["Ge", "8c", 0.3108, 0.3108, 0.3108]], "relaxed_in": "r²SCAN", "starting_structure": "a calculated one from the Alexandria database"}, "ground_state": {"method": "r²SCAN", "program": "dft", "energy_above_hull_meV_per_atom": 49, "magnetic_order": "ferromagnetic"}, "notes_on_the_results": {"notes": ["With 2% less and more volume (steps of 0.02 in ln V), and the shape and atoms relaxed, in the same magnetic order, the pressure changes by +1.74 and −1.58 GPa, which is a bulk modulus of 83.1 GPa.", "The integral of the spin density's size, which is 0.20 μB per atom, changes by −1.50% when squeezed and by +1.28% when stretched, so d ln m/d ln V is 0.69. The net moment changes by −0.020 and +0.016 μB per formula unit.", "The remaining notes are on the crystal's structure and ground state.", "DFT often gives a metal weak moments that the real one lacks, so this one's may not be real."]}, "run_times": {"this_property": ["r²SCAN relaxation in a fixed cell, 3 runs (11 atoms, 8×8×8 k-mesh, spin-polarised, 3 steps): 31 to 35 s each on 16 vCPUs, summing to 1.7 min."]}}